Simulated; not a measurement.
{"formula": "CsOH·3H2O", "space_group": "P2_1/c", "property": "point defect", "of": {"defect": "S on O's site", "site": ["O", "4e", 0.3042, 0.5345, 0.111]}, "method": {"name": "r²SCAN+rVV10 supercell at one k-point, searched from several starting structures in PBEsol, corrected for its size, and set against HSE06's band edges", "program": "VASP 6.6.1, with our DFT code for the band edges and the permittivity, and pydefect 0.10.1 for the correction"}, "notes": ["Charges from +4 to −2 were calculated, in a supercell of 96 atoms whose images lie 10.4 Å apart. There, at one mean-value k-point, away from Γ, VASP relaxed 25 defect structures with PBEsol, and then, with r²SCAN+rVV10, the best at each charge that the defect held. A relaxation stops, often at its first step in the second functional, once it is predicted to gain under 4 meV more in the first or 8 meV in the second, and that gain is counted. One that runs out of steps may have up to 50 meV left. The size correction (after Kumagai and Oba) uses a static permittivity of 6.7 to 7.7 by axis. Of three sites it is on the one that is lowest at a charge of 0, by 0.05 and 0.25 eV in PBEsol. Its other charges were started only there, and on another site its levels may differ. Of the four sites that O has, only three were calculated.", "The remaining notes are on the crystal's structure and ground state.", "The gap in r²SCAN+rVV10 is typically 20 to 30% too narrow, by our tests."], "caution": "Some of these results are doubtful; see the notes after them.", "structure": {"cell": {"a": 8.597, "b": 5.923, "c": 12.125, "beta": 127.78}, "sites": [["Cs", "4e", 0.1822, 0.1578, 0.2428], ["O", "4e", 0.002, 0.7067, 0.0973], ["O", "4e", 0.2696, 0.6281, 0.4361], ["O", "4e", 0.3042, 0.5345, 0.111], ["O", "4e", 0.4957, 0.1831, 0.1369], ["H", "4e", 0.1129, 0.1207, 0.4807], ["H", "4e", 0.1152, 0.6448, 0.1048], ["H", "4e", 0.3013, 0.6491, 0.0518], ["H", "4e", 0.3419, 0.5129, 0.5102], ["H", "4e", 0.3532, 0.6577, 0.4073], ["H", "4e", 0.4294, 0.6295, 0.263], ["H", "4e", 0.4235, 0.1724, 0.6268]], "relaxed_in": "r²SCAN+rVV10", "starting_structure": "a measured one from the Crystallography Open Database"}, "values": {"stable_charges": null, "transition_levels": null, "formation_energy_with_fermi_level_at_valence_band_top_eV": null, "formation_energy_with_fermi_level_in_mid_gap_eV": null}, "ground_state": {"method": "r²SCAN+rVV10", "program": "our DFT code", "energy_above_hull_meV_per_atom": 0, "magnetic_order": "none"}, "notes_on_the_results": {"notes": ["The band edges are HSE06's, by our DFT code, 6.5 eV apart. Aligned by the mean electrostatic potential, HSE06's valence-band top lies 0.78 eV below r²SCAN+rVV10's, and its conduction-band bottom 0.38 eV above r²SCAN+rVV10's, whose gap is 5.35 eV with the supercell's settings. Unless it is said below, a deep level stays put while those edges move, so its depth changes by that edge's shift.", "The defect's levels aren't settled, since at a charge of +4 and +3 the whole cell rearranged. Started from the same rearrangement, the perfect supercell gains nothing that matters in PBEsol, so the rearrangement is the defect's own, and reaches too far for this cell.", "The study goes on without counting those runs of the defect, so none of the numbers below is settled. As the Fermi level rises through the gap, the defect's charge goes from +4 to +2, then 0. (+4/+2) lies 2.30 eV above the valence-band top and 4.21 eV below the conduction-band bottom. It takes more than one electron at once (negative U), and there the charge +3 lies 0.90 eV higher. (+2/0) lies 2.73 eV above the valence-band top and 3.78 eV below the conduction-band bottom. It takes more than one electron at once (negative U), and there the charge +1 lies 0.62 eV higher.", "At a charge of 0, it has 1 H at 1.37 Å, where O had 1 H at 0.98 Å, and lies 0.3 Å off the site. At a charge of +2, it has 1 O at 1.71 Å and 2 H at 2.04 to 2.07 Å, where O had 2 H at 0.98 to 1.56 Å, and lies 0.9 Å off the site, and 2 H atoms have moved 1.6 to 1.9 Å away from the defect's site. At a charge of +4, it has 2 O at 1.60 to 1.65 Å, where O had 1 H at 0.98 Å (of which 1 H is now 2.03 Å away), and lies 1.0 Å off the site, and one H atom has moved 2.7 Å away from the defect's site.", "Formation energy, not settled: 3.38 eV with the Fermi level in mid-gap (−6.67 eV at the valence-band top and 3.38 eV at the conduction-band bottom), under the conditions of growth that favour the defect most, with chemical potentials, counted from the elements at 0 K, of −2.46 eV for S and −1.78 eV for O, in equilibrium with H₂ gas at 1000 K and 1 bar, solid H₂O from the Materials Project and solid Cs₂SO₄ from the Materials Project. Where the energy is below zero, the defect would form until it had moved the Fermi level.", "At a charge of +4 and +3 at least one starting structure didn't settle, or rearranged the whole cell, and is left out.", "These further numbers aren't settled. States at a charge of +4 and +3 aren't counted, since the whole cell rearranged. If they are counted, then by r²SCAN+rVV10's own states, at +4, +3, +2, +1 and 0, (+4/+2) lies 2.43 eV above the valence-band top, and the uncounted state at a charge of +3 misses being stable by 0.27 eV.", "No charge more positive than +4 was calculated, though it may reach one, so a level may be missing, and the formation energy too high. An electron that might trap itself beside it wasn't sought. Only the nearest neighbours are listed, so longer bonds may be left out.", "The remaining notes are on the crystal's structure and ground state.", "Its volume ends 6% smaller than in the measured structure from which it began. The calculation leaves out thermal and zero-point expansion."], "on_the_method": {"known_error": "This sort of defect wasn't checked systematically, but donors' levels deeper than 0.1 eV were 0.4 eV from measured ones on average, and anion vacancies' 0.6 eV; formation energies were 0.5 eV off for Schottky and Frenkel pairs, nearly all in halides, and a like calculation of neutral oxygen vacancies was 0.8 eV off."}}, "run_times": {"this_property": ["Our DFT code, r²SCAN single point, 2 runs (48 atoms): 7 s (24 k-points) and 13 s (80 k-points) on 16 vCPUs (AMD EPYC).", "Our DFT code, r²SCAN single point with band energies, 2 runs (48 atoms, 24 k-points): 8 s (bands at 21 k-points) and 16 s (bands at 72 k-points) on 16 vCPUs (AMD EPYC).", "Our DFT code, HSE06 single point with band energies (48 atoms, 12 k-points, bands at 2 k-points): 1.9 min on 16 vCPUs (AMD EPYC).", "Our DFT code, r²SCAN single point with band energies (48 atoms, 48 k-points, bands at 4 k-points): 9 s on 16 vCPUs (AMD EPYC).", "Our DFT code, r²SCAN DFPT Γ-point phonons, permittivity and Born charges with their ground state (48 atoms, 24 k-points, further k-points of its own for the field's response): 74 s on 16 vCPUs (AMD EPYC).", "pydefect, finite-size charge corrections, 29 runs: 2 to 3 s each on 4 vCPUs, summing to 71 s.", "Its runs, timed or not, include those on the perfect crystal, and any on an element, but not those behind its hull of competing phases."]}}